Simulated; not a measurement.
{"formula": "BaAl2", "space_group": "Fd-3m", "property": "vacancy", "of": {"defect": "Ba vacancy", "charge": 0}, "method": {"name": "r²SCAN supercell, relaxed in a fixed cell", "program": "dft", "known_error": "In 25 pure metals the vacancy's energy was 0.3 eV from the measured one on average and up to 1.1 eV off; no alloy or metallic compound was checked, and of magnetic compounds only two oxides, whose O vacancies were 0.3 and 0.9 eV too high."}, "notes": ["It is in a supercell of 48 atoms that repeats every 12.0 Å.", "Its cell was run without spin, so no moment was looked for.", "In the compound the chemical potential of Ba is at most its element's, and wherever it is lower, the vacancy costs less by as much.", "The remaining notes are on the crystal's structure and ground state.", "A real form can lie above another if it is made at high pressure or temperature. DFT can also misrank two forms, as r²SCAN puts rutile above anatase, and hcp Co above bcc."], "caution": "Some of these results are doubtful; see the notes after them.", "values": {"formation_energy_with_its_atom_put_in_its_element_eV": 2.14, "the_same_with_no_atom_moved_eV": 2.33, "element_as": "bcc Ba (space group Im-3m)", "change_of_net_moment_muB": null}, "structure": {"origin_choice": 2, "cell": {"a": 8.505}, "sites": [["Ba", "8a", 0.125, 0.125, 0.125], ["Al", "16d", 0.5, 0.5, 0.5]], "relaxed_in": "r²SCAN", "starting_structure": "a calculated one from the Materials Project"}, "ground_state": {"method": "r²SCAN", "program": "dft", "energy_above_hull_meV_per_atom": 59, "magnetic_order": "none"}, "notes_on_the_results": {"notes": ["The energy with no atom moved is rough, since it adds the gain by relaxing as found on the relaxation's coarser k-points.", "Relaxing moves the nearest atoms: 12 Al by 0.01 Å inwards; 4 Ba by 0.16 Å inwards.", "The final run's finer k-points raised the vacancy's energy by 0.32 eV, which is included. A learned potential (PET-OMat) gave DFT its first guess, and found no other low minimum by pushing the atoms around this vacancy.", "The remaining notes are on the crystal's structure and ground state.", "Another structure of this formula, one built by analogy with a form of SrAl₂, in space group P4/nmm, lies 54 meV per atom below the crystal."]}, "run_times": {"this_property": ["The learned potential PET-OMat, relaxations of a supercell with a vacancy (47 atoms, 1 defect position): 21 s on 16 vCPUs (Intel Xeon).", "r²SCAN relaxation in a fixed cell, 2 runs (16 k-points): 10 s (48 atoms, 3 steps) and 11 s (47 atoms, 4 steps) on 16 vCPUs (Intel Xeon).", "r²SCAN single point, 3 runs: from 5 s (6 atoms, 128 k-points) to 21 s (47 atoms, 16 k-points) on 4 vCPUs (Intel Xeon), summing to 34 s.", "r²SCAN single point (47 atoms, 5×5×5 k-mesh): 20 s on 16 vCPUs (Intel Xeon).", "Together these used 19 vCPU-minutes.", "Its runs, timed or not, include those on the perfect crystal, but not any shared ones behind its element's energy."]}}